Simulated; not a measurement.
{"formula": "Ir6Zn5Sn", "space_group": "Immm", "property": "orbital make-up of the electronic states", "method": {"name": "r²SCAN, with Löwdin's projections of the states", "program": "our DFT code", "known_error": "In our tests on 61 crystals, our DFT code and VASP agreed within 0.05 eV on a centre and 1 point on a share nine times in ten, but another choice of orbitals often changes a share by 10 to 60% of itself, and typically moves a centre by 0.1 eV, or by 0.3 for an early metal's d and 0.7 for a metal's p."}, "notes": ["Our DFT code projects the states on free atoms' orbitals, made orthogonal by Löwdin's method, and our own script averages over energy, so counts and shares are approximate.", "A shell's centre is the mean energy of the middle 80% of its filled states, over all its element's atoms, and its marks are the means around their 10% and 90% points. Its count includes its share of the bonds, so a formally empty shell has one too.", "In our tests against measurement (in arXiv:1505.05245 and arXiv:2007.11150), r²SCAN put the d states of Zn and Cd 1.6 to 3.2 eV too high.", "Energies are from the Fermi level, and states are counted down to −12 eV, or −17 for Zn 3d, Sn 5s and Sn 5p. A shell may have gaps between its marks, so its centre is a mean and needn't be a level. Weight in a distant band can pull a mark far out, and the centre too.", "Densities of states are of both spins, and are converged to about 5%, except beside narrow peaks and in dips. Those at the Fermi level are averaged over about 0.1 eV, so beside a steep edge they take in its tail.", "The rest of the states lies in shells that aren't named, such as most elements' outer s, or in no orbital, as between the atoms. Most metals' empty p shells aren't projected on, so their neighbours' counts and shares take in part of that weight.", "These states are calculated without spin–orbit coupling, which would split Ir 5d and Sn 5p."], "structure": {"cell": {"a": 4.304, "b": 6.084, "c": 12.899}, "sites": [["Ir", "4g", 0, 0.2407, 0], ["Ir", "8l", 0, 0.2546, 0.3309], ["Zn", "2b", 0, 0.5, 0.5], ["Zn", "4i", 0, 0, 0.1682], ["Zn", "4j", 0.5, 0, 0.3329], ["Sn", "2c", 0.5, 0.5, 0]], "relaxed_in": "r²SCAN", "starting_structure": "a calculated one from the Alexandria database"}, "values": {"filled_shells": {"Ir 5d": {"electrons_per_atom": 8.4, "centre_eV": -2.45, "lower_mark_eV": -5.6, "upper_mark_eV": -0.6}, "Zn 3d": {"electrons_per_atom": 10.0, "centre_eV": -6.92, "lower_mark_eV": -7.4, "upper_mark_eV": -5.7}, "Sn 5s": {"electrons_per_atom": 1.3, "centre_eV": -9.01, "lower_mark_eV": -10.8, "upper_mark_eV": -4.1}, "Sn 5p": {"electrons_per_atom": 2.9, "centre_eV": -4.94, "lower_mark_eV": -8.0, "upper_mark_eV": -1.7}}, "states_at_the_fermi_level_per_eV_per_atom": 0.28, "mean_states_per_eV_per_atom_in_ranges_from_the_fermi_level": {"−1.5 to 0 eV": 1.01, "−0.3 to 0 eV": 0.42, "0 to 0.3 eV": 0.26, "0 to 1.5 eV": 0.21}, "shares_at_the_fermi_level_percent": {"Ir 5d": 71, "Sn 5p": 4, "Zn 3d": 3, "Sn 5s": 1, "the rest": 22}, "states_at_the_fermi_level_per_eV_per_atom_of_its_element": {"Ir 5d": 0.4, "Zn 3d": 0.02, "Sn 5s": 0.026, "Sn 5p": 0.14}}, "ground_state": {"method": "r²SCAN", "program": "our DFT code", "energy_above_hull_meV_per_atom": 29, "magnetic_order": "none"}, "notes_on_the_results": {"notes": ["Within 1.5 eV of the Fermi level the density of states, per eV and atom and averaged over about 0.1 eV, is highest (1.38) at −0.75 eV. It stays above half of that from −2.53 to −0.28 eV, which reaches beyond those 1.5 eV. Within 1.5 eV of the Fermi level it is lowest (0.14) at +1.15 eV.", "The remaining notes are on the crystal's structure and ground state.", "Spin–orbit coupling takes the ground state's density of states at the Fermi level from 0.28 to 0.35 per eV per atom."]}, "run_times": {"this_property": ["Our DFT code, r²SCAN single point with density of states (12 atoms, 9×9×9 k-mesh, 16×16×16 k-mesh for the density of states): 37 s on 16 vCPUs (AMD EPYC)."]}}